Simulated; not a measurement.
{"fragment": "CH3CH2C", "formula": "C3H5", "face": "Al₃Ti(110)", "about": "Part of a network of reactions for the thermal atomic layer deposition of Al3Ti on itself. The slab was cut from the crystal at rev-vdW-DF2's lattice (a = 3.833, c = 8.610 Å), and is 8.1 Å thick, with its lowest 57% of atoms held and Al outermost. In rev-vdW-DF2 it had the lowest surface energy of 23 endings of 9 low-index faces that aren't polar, each in its smallest cell, at chemical potentials midway between those of the film's equilibria with its two neighbouring solids. In rev-vdW-DF2's tests of this slab with Cl, CO and an adatom, a finer k-mesh than the energies' moved an energy of adsorption by up to 0.03 eV (1.9%), a wider cell (where the site was the same) by 0.007 eV (0.5%), and more held layers by 0.07 eV (4.5%), where the percentages are of those energies' mean size.", "method": "Plane-wave PAW DFT. rev-vdW-DF2 made the structures and vibrations, from starts that learned potentials proposed, and r²SCAN+rVV10, optB88-vdW and RPBE are single points on those structures. optB88-vdW is close kin to rev-vdW-DF2, so their agreement shows little, and RPBE has no dispersion, so it binds large fragments too weakly. A star marks what is adsorbed. Each fragment is alone in its cell on a clean face, where a film that grows is crowded and rough. Energies are electronic, with no zero-point energy unless they say so. The slab is Al66Ti18, with its lowest 48 atoms held, in a cell of 1.40 nm² by 25 Å, with a dipole correction. Its k-mesh is 2×2 shifted for structures and 3×3 shifted for energies, which are extrapolated from a Gaussian smearing of 0.2 eV. Each energy had a search for lower electronic states. rev-vdW-DF2's also tested for a magnet, and the other methods have spin only where it found one. Free molecules and solids were relaxed in rev-vdW-DF2 too, in cells and meshes of their own, and each method has one cutoff for them and the slab. Atoms count as bonded within 1.22 times the sum of their covalent radii plus 0.1 Å, and hollows of different stacking aren't told apart. Wavenumbers are with the slab held still, so by the reduced mass the stretch of a bond to one of its atoms is too low, by up to about half where that atom is much the lighter.", "search": "The learned potential PET-MAD relaxed 112 starts, which were made by docking it at random sites. It then tried 64 changes to the lowest. Another learned potential relaxed 144 more starts. DFT relaxed 4 of the proposed structures.", "known_errors": ["Against 9 binding energies of H, O and small molecules on Ru, Rh and Ir, derived from measurements, the mean absolute error was 0.33 eV (29% of the mean size) in rev-vdW-DF2, 0.49 (43%) in r²SCAN+rVV10, 0.33 (29%) in optB88-vdW and 0.29 (25%) in RPBE. In rev-vdW-DF2, all of them were too strong. RPBE's error is mostly that of NH₃ and two alkanes, which it binds too weakly or not at all. In rev-vdW-DF2, 7 differences between them of over 0.2 eV (0.61 on average) were 25% off, and 100% had the right sign. So rev-vdW-DF2 missed our pass mark (0.2 eV and 25%, with differences under 50% off and 85% right in sign). Trends between faces are barely tested. No measured case had a halogen, a precursor or a large ligand, or was on Mo or a compound.", "A random 75 early fragments were searched again, about three times as hard and from another seed. In rev-vdW-DF2 that found a state over 0.1 eV lower (3% of a mean formation energy) in 6 of them, by at most 0.8 eV. The larger ones among them had had about 50 to 65 starts on PET-MAD, where later ones have 112."], "first_starts_that_became_something_else_on_PET-MAD": {"CH3CHCH*": 2}, "formation_energy_eV": {"reaction": "3 CH4(g) → CH3CH2C* + 3.5 H2(g)", "rev-vdW-DF2": 2.42, "r²SCAN+rVV10": 2.79, "optB88-vdW": 2.34, "RPBE": 3.36, "range": "1.02 eV, 37% of their mean size (0.45 eV without RPBE)", "signs": "agree"}, "in_rev-vdW-DF2": {"bonded": "C to 2 Al and 1 Ti", "bonds_to_the_slab_Å": {"C1–Al(s)": [2.0, 2.0], "C1–Ti(s)": [2.07]}, "own_bonds_Å": {"C1–C2": 1.53, "C2–H3": 1.11, "C2–H4": 1.11, "C2–C5": 1.53, "C5–H6": 1.1, "C5–H7": 1.1, "C5–H8": 1.1}, "bader_charge_e": -1.75, "bader_charges_e": {"C1": -1.74, "C2": 0.06, "H3": -0.02, "H4": -0.02, "C5": 0.02, "H6": -0.01, "H7": -0.02, "H8": -0.02}, "work_function_eV": {"clean": 4.3, "with_it": 4.19}, "d_band_centre_of_the_bonded_atoms_when_clean_eV": 1.23, "largest_move_of_a_slab_atom_Å": 0.21, "wavenumbers_cm-1": "44 92 127 229 261 341 434 501 750 884 1024 1035 1041 1231 1259 1353 1399 1435 1437 2857 2881 2915 2975 2994", "poses_and_their_eV_above_it_on_the_structures_mesh": [["C to 2 Al and 1 Ti", 0.0], ["C to 2 Al and 1 Ti", 0.04], ["C to 2 Al and 1 Ti", 0.05]], "structure_Å": "C1 0.00 0.00 0.71; C2 0.01 0.47 2.16; H3 -0.87 1.13 2.32; H4 0.89 1.12 2.32; C5 0.00 -0.63 3.22; H6 0.01 -0.21 4.24; H7 0.88 -1.28 3.11; H8 -0.89 -1.27 3.12; Ti(s) 0.00 1.00 -1.11; Al(s) -1.45 -1.24 0.09; Al(s) 1.44 -1.25 0.09"}, "run_times": ["a search for a fragment's poses with the learned potential PET-MAD (92 atoms): 416 s on 16 vCPUs (AMD EPYC).", "relaxations with a learned potential, and not DFT (92 atoms): 21 s on one shared H100.", "rev-vdW-DF2 relaxation of a slab, 5 runs (84 to 92 atoms): 22 to 187 s each on 16 vCPUs (AMD EPYC, Intel Xeon).", "rev-vdW-DF2 single point on a slab, with a search for lower electronic states, 3 runs (84 to 92 atoms): 16 to 228 s each on 16 vCPUs (AMD EPYC).", "r²SCAN+rVV10 single point on a slab, with a search for lower electronic states, 2 runs (84 to 92 atoms): 87 to 139 s each on 16 vCPUs (AMD EPYC).", "optB88-vdW single point on a slab, with a search for lower electronic states, 2 runs (84 to 92 atoms): 23 to 37 s each on 16 vCPUs (AMD EPYC).", "RPBE single point on a slab, with a search for lower electronic states, 2 runs (84 to 92 atoms): 21 to 82 s each on 16 vCPUs (AMD EPYC).", "rev-vdW-DF2 force constants of an adsorbate by finite differences in the DFT code, 2 runs (92 atoms): 254 to 283 s each on 16 vCPUs (AMD EPYC)."]}